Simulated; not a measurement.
{"formula": "GeSiCl", "space_group": "P-3m1", "property": "refractive index and optical absorption", "method": {"name": "r²SCAN+rVV10 by independent particles, moved to HSE06's gap, without excitons, local fields, phonons or spin–orbit coupling", "program": "dft", "known_error": "In our tests on 54 crystals with direct gaps over 1.2 eV, it missed the refractive index measured below the gap by 3% on average, while Abbe numbers were about a quarter too high, and absorption near the edge was often only half the measured."}, "notes": ["Local fields would lower the index and the absorption most for light polarised perpendicular to its layers. In our tests on four layered semiconductors, that index less the one within the layers was 0.2 to 0.6 too high, so a large birefringence may be half the real one, and a small one many times too small or of the wrong sign.", "The onsets share the error of HSE06's gap. In our tests on 150 semiconductors to which it gave 1 to 4 eV, HSE06 missed the measured gap by 0.3 eV on average, and was up to about 1 eV too narrow in ionic ones.", "The remaining notes are on the crystal's structure and ground state.", "The gap in r²SCAN+rVV10 is typically 20 to 30% too narrow, by our tests."], "caution": "Some of these results are doubtful; see the notes after them.", "structure": {"cell": {"a": 3.919, "c": 10.916}, "sites": [["Ge", "2c", 0, 0, 0.1119], ["Si", "2d", "1/3", "2/3", 0.1824], ["Cl", "2d", "1/3", "2/3", 0.3713]], "relaxed_in": "r²SCAN+rVV10", "starting_structure": "a calculated one from the Alexandria database"}, "values": {"refractive_index_at_long_wavelengths": 2.64, "electronic_permittivity": 6.98, "refractive_index_at_589_nm": 2.96, "refractive_index_at_589_nm_by_polarisation": {"across c": 3.14, "along c": 2.57}, "birefringence_at_long_wavelengths": 0.287, "birefringence_at_589_nm": 0.564, "abbe_number": null, "onset_of_direct_absorption_at_1_per_μm_eV": 2.27, "onset_above_band_gap_eV": 0.5, "onset_of_direct_absorption_at_10_per_μm_eV": 3.02, "direct_absorption_at_589_nm_per_μm": 0.11, "efficiency_of_an_ideal_solar_cell_0.5_μm_thick_by_direct_absorption_percent": 13.3}, "ground_state": {"method": "r²SCAN+rVV10", "program": "dft", "energy_above_hull_meV_per_atom": 69, "magnetic_order": "none"}, "notes_on_the_results": {"notes": ["Every transition is moved up by 0.42 eV, which makes the least direct gap 1.85 eV, as in HSE06. The band gap in HSE06 is 1.78 eV, and without phonons nothing is absorbed between the two.", "The transition across r²SCAN+rVV10's least direct gap, at A, is forbidden or nearly so: its Kane energy 2|p|²/m is under 0.01 eV. The first transition at that point whose mean Kane energy is 1 eV or more lies 0.37 eV higher.", "Direct absorption that is under 1 per μm, but can still matter in a thick piece, begins at the least direct gap of 1.85 eV.", "Some polarisation reaches 1 per μm at 2.25 eV, and at 3.75 eV all of them do, a spread of 1.51 eV. By axis, it is first reached at 2.25 eV across c and 3.75 eV along c.", "Up to 9 eV, the mean ε₂, smoothed by 0.1 eV, has peaks of 17 at 3.9 eV and 11 at 6.0 eV.", "Light of 589 nm lies above the direct gap, so the index there is the real part of a complex one, which we haven't tested and which can change fast with the wavelength. The mean index rises by 0.2798 from 656 to 486 nm, for an Abbe number of 7.0, which doesn't count, since the crystal absorbs at or near those wavelengths.", "Sunlight (AM1.5G) offers 20.3 mA/cm² above the band gap of 1.78 eV, of which a film 500 nm thick on a mirror, with no reflection at its front, absorbs 9.9 by direct transitions. With only the radiative loss of a perfect absorber with that gap, a film's efficiency would be 13.3%.", "Spin–orbit coupling, which is left out, narrows the band gap by 0.05 eV, and may move the onsets by as much."]}, "run_times": {"this_property": ["HSE06 single point with band energies (6 atoms, 144 k-points, bands at 3 k-points): 55 s on 16 vCPUs (Intel Xeon).", "r²SCAN+rVV10 single point with independent-particle optics (6 atoms, 144 k-points, 53 bands, k·p interpolation between the k-points): 32 s on 4 vCPUs (Intel Xeon).", "r²SCAN+rVV10 single point with independent-particle optics (6 atoms, 144 k-points, 1 k-point for the optics, 10 empty bands): 15 s on 4 vCPUs (Intel Xeon).", "Together these used 18 vCPU-minutes."]}}